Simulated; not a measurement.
{"formula": "PbCdZnO4", "space_group": "Imma", "property": "electric field gradients and quadrupole couplings", "method": {"name": "r²SCAN", "program": "dft", "known_error": "In our tests on 74 crystals, 83 quadrupole couplings of various elements lay typically 10% from the measured ones, and within 25% four times in five, though small ones can be far off."}, "notes": ["The gradients are for atoms at rest. Vzz is the tensor's principal value of largest size. A coupling is the size of eQVzz/h, for the isotope's tabulated quadrupole moment Q (Stone, IAEA, INDC(NDS)-0833, 2021). A site's number counts its element's sites in the structure's order.", "Spin–orbit coupling is left out, which can move the gradients at and beside Pb. In our tests it moved some heavy elements' by next to nothing, and Bi's in Bi₂Se₃ by over half.", "We haven't compared a gradient at Pb with measurement, so the known error doesn't cover it.", "The remaining notes are on the crystal's structure and ground state.", "The gap of an oxide of Zn, Cd, In or tetravalent Sn in r²SCAN is often half the real one."], "values": {"sites": {"Pb": {"Vzz_1e21_V_per_m2": -20.8, "asymmetry": 0.45}, "Cd": {"Vzz_1e21_V_per_m2": -4.2, "asymmetry": 0.4}, "Zn": {"Vzz_1e21_V_per_m2": 1.37, "asymmetry": 0.57, "Vzz_axis": "along a", "isotope": "67Zn", "quadrupole_coupling_size_MHz": 4.05, "highest_NQR_line_MHz": 1.15}, "O1": {"Vzz_1e21_V_per_m2": 8.21, "asymmetry": 0.72, "isotope": "17O", "quadrupole_coupling_size_MHz": 5.08, "highest_NQR_line_MHz": 1.41}, "O2": {"Vzz_1e21_V_per_m2": -6.23, "asymmetry": 0.19, "isotope": "17O", "quadrupole_coupling_size_MHz": 3.86, "highest_NQR_line_MHz": 1.15}}}, "structure": {"cell": {"a": 6.284, "b": 6.617, "c": 9.07}, "sites": [["Pb", "4a", 0, 0, 0], ["Cd", "4c", 0.25, 0.25, 0.25], ["Zn", "4e", 0, 0.25, 0.642], ["O", "8h", 0, 0, 0.236], ["O", "8i", 0.2405, 0.25, 0.995]], "relaxed_in": "r²SCAN", "starting_structure": "a calculated one from the Alexandria database"}, "ground_state": {"method": "r²SCAN", "program": "dft", "energy_above_hull_meV_per_atom": 58, "magnetic_order": "none"}, "run_times": {"this_property": ["r²SCAN single point with electric field gradients (14 atoms, 192 k-points): 19 s on 4 vCPUs (Intel Xeon)."]}}